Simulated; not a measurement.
{"formula": "Na3PuTi2Te6", "space_group": "C2/m", "property": "orbital make-up of the electronic states", "method": {"name": "r²SCAN+rVV10, with Löwdin's projections of the states", "program": "our DFT code", "known_error": "In our tests on 61 crystals, our DFT code and VASP agreed within 0.05 eV on a centre and 1 point on a share nine times in ten, but another choice of orbitals often changes a share by 10 to 60% of itself, and typically moves a centre by 0.1 eV, or by 0.3 for an early metal's d and 0.7 for a metal's p."}, "notes": ["Our DFT code projects the states on free atoms' orbitals, made orthogonal by Löwdin's method, and our own script averages over energy, so counts and shares are approximate.", "A shell's centre is the mean energy of the middle 80% of its filled states, over all its element's atoms, and its marks are the means around their 10% and 90% points. Its count includes its share of the bonds, so a formally empty shell has one too.", "Energies are from the Fermi level, and states are counted down to −12 eV, or −17 for Pu 6d, Ti 3d, Te 5s and Te 5p. A shell may have gaps between its marks, so its centre is a mean and needn't be a level. Weight in a distant band can pull a mark far out, and the centre too.", "In reality the 5f states of Pu are much changed by spin–orbit coupling and by correlation, which are left out, so their figures are only a rough guide.", "Densities of states are of both spins, and are converged to about 5%, except beside narrow peaks and in dips. Those at the Fermi level are averaged over about 0.1 eV, so beside a steep edge they take in its tail.", "The rest of the states lies in shells that aren't named, such as most elements' outer s, or in no orbital, as between the atoms. Most metals' empty p shells aren't projected on, so their neighbours' counts and shares take in part of that weight.", "The d shell of Pu is wide enough to take in part of the neighbours' states, so its weight in the filled states and at the Fermi level can be too high.", "These states are calculated without spin–orbit coupling, which would split Te 5p.", "The remaining notes are on the crystal's structure and ground state.", "A partly filled 5f shell has several states in r²SCAN, and a calculation can end in one that is up to 0.1 eV per atom above the lowest, with another gap and another ranking of the magnetic orders. In our tests, r²SCAN's volumes for metals with moments on plutonium ran from 6% too small to 10% too large.", "The ground state's moments on plutonium are the spins alone, without the orbital moments that spin–orbit coupling brings. The real moments on plutonium, and their order, may be quite different, and in many such metals they vanish.", "DFT can miss strong correlation in the 5f bands of plutonium, so the real states at the Fermi level may be quite different.", "r²SCAN+rVV10 can give a metal moments that are too large, or that the real one lacks, and can choose the wrong order."], "caution": "The crystal's structure or ground state is in some doubt; see the notes after the results.", "values": {"filled_shells": {"Pu 6d": {"electrons_per_atom": 2.2, "centre_eV": null, "lower_mark_eV": null, "upper_mark_eV": -1.6}, "Pu 5f": {"electrons_per_atom": 5.4, "centre_eV": -0.87, "lower_mark_eV": -1.9, "upper_mark_eV": -0.2}, "Ti 3d": {"electrons_per_atom": 2.7, "centre_eV": -1.88, "lower_mark_eV": -4.6, "upper_mark_eV": -0.3}, "Te 5s": {"electrons_per_atom": 1.7, "centre_eV": -11.07, "lower_mark_eV": -11.6, "upper_mark_eV": -10.0}, "Te 5p": {"electrons_per_atom": 4.7, "centre_eV": -2.67, "lower_mark_eV": -4.1, "upper_mark_eV": -1.4}}, "states_at_the_fermi_level_per_eV_per_atom": 0.054, "mean_states_per_eV_per_atom_in_ranges_from_the_fermi_level": {"−1.5 to 0 eV": 0.57, "−0.3 to 0 eV": 0.49, "0 to 0.3 eV": 0.14, "0 to 1.5 eV": 0.56}, "shares_at_the_fermi_level_percent": {"Pu 5f": 45, "Ti 3d": 35, "Te 5p": 14, "Pu 6d": 3, "the rest": 2}, "states_at_the_fermi_level_per_eV_per_atom_of_its_element": {"Pu 6d": 0.016, "Pu 5f": 0.29, "Ti 3d": 0.11, "Te 5s": 0.0, "Te 5p": 0.015}}, "structure": {"cell": {"a": 7.344, "b": 12.612, "c": 7.786, "beta": 107.99}, "sites": [["Na", "2a", 0, 0, 0], ["Na", "4g", 0, 0.3451, 0], ["Pu", "2d", 0, 0.5, 0.5], ["Ti", "4h", 0, 0.1714, 0.5], ["Te", "4i", 0.2125, 0, 0.7175], ["Te", "8j", 0.2406, 0.1776, 0.2746]], "relaxed_in": "r²SCAN+rVV10", "starting_structure": "a calculated one from the Alexandria database"}, "ground_state": {"method": "r²SCAN+rVV10", "program": "our DFT code", "energy_above_hull_meV_per_atom": 18, "magnetic_order": "ferromagnetic", "kind_of_order_is_decided_in_this_method": false}, "notes_on_the_results": {"notes": ["Part of Pu 6d lies far down, among the s bands, which pull its lower mark down to −11.2 eV, and can pull its centre too, which comes out at −4.31 eV, so neither is given as a value.", "Within 1.5 eV of the Fermi level the density of states, per eV and atom and averaged over about 0.1 eV, is highest (0.98) at −0.35 eV. It stays above half of that from −0.47 to −0.12 eV. Within 1.5 eV of the Fermi level it is lowest (0.047) at +0.05 eV.", "The remaining notes are on the crystal's structure and ground state.", "The magnetic order is undecided, since the lowest states are too close to rank with confidence.", "The ground state's bands, in r²SCAN+rVV10, touch or overlap only slightly, and that functional can close a real gap.", "Spin–orbit coupling takes the ground state's density of states at the Fermi level from 0.05 to 0.35 per eV per atom."]}, "run_times": {"this_property": ["Our DFT code, r²SCAN+rVV10 single point with density of states (12 atoms, 180 k-points, 1,089-point k-mesh for the density of states, spin-polarised): 8.3 min on 16 vCPUs (Intel Xeon)."]}}